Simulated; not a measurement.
{"formula": "AmZrF6", "space_group": "Cmme", "property": "relaxed structure and formation energy", "method": {"name": "r²SCAN", "program": "dft", "known_error": "On compounds of Pa to Cm in our tests, with or without rVV10, it missed over 50 measured formation enthalpies by 0.07 to 0.08 eV per atom and 147 volumes by 2.2% on average."}, "notes": ["DFT took every step of the relaxation. No distortion of lower symmetry was looked for, except any that an order of spins or orbitals brings, so the crystal may be unstable against one.", "The values with spin–orbit coupling rest on a further run, with no atom moved and the spins started along c. All the others leave it out. With Pa to Cm we haven't tested the coupling's effect on the formation energy against measurement, and it can differ much between functionals and between programs.", "The hull is built from a list of measured and predicted phases of these elements, in the same method. Most of those were relaxed by a learned potential and then loosely by DFT, which in a few left the potential's cell as it was.", "In our tests the cohesive energies of 22 transition metals missed by 0.4 eV per atom on average, and a compound carries its elements' errors in proportion.", "In our tests the cohesive energies of Th to Cm missed by up to 1 eV per atom.", "The density takes Am's mass number as 243.", "A label such as F1 counts that element's sites, in the structure's order.", "Nearly all the compounds of Am from which the hull is built are copies of like elements' compounds, so a missing competing phase is likelier than usual.", "In our tests against measurement, r²SCAN bound trivalent americium too weakly, by about 0.8 eV for each Am atom, and tetravalent by 0.4. So it can make americium divalent where it really isn't.", "Americium has no stable isotope, so this crystal is radioactive.", "Its two gaps alone don't show whether spin–orbit coupling has inverted the bands.", "With spin–orbit coupling a gap in r²SCAN is usually too narrow, unless the bands are inverted, so it needn't be nearer the real one than the gap without.", "r²SCAN can choose the wrong magnetic order, or give one to a crystal that really has none."], "caution": "Some of these results are doubtful; see the notes after them.", "values": {"formation_energy_eV_per_atom": -3.986, "energy_above_hull_meV_per_atom": 0, "cohesive_energy_eV_per_atom": 5.64, "band_gap_eV": 0.77, "gap_is_direct": true, "least_direct_gap_eV": 0.77, "density_g_per_cm3": 6.62, "volume_Å3_per_atom": 14.05, "magnetic_order": "ferromagnetic", "kind_of_order_is_decided_in_this_method": false, "net_moment_μB_per_formula_unit": 7.0, "formation_energy_with_spin_orbit_eV_per_atom": -3.954, "band_gap_with_spin_orbit_eV": 0.28, "dimensions_of_bonding": 3, "is_polar": false, "nearest_neighbours_Å": {"Zr–F": 2.04, "Am–F": 2.51}, "neighbours": {"Am": "10 F (4 at 2.51, 2 at 2.52 and 4 at 2.90 Å)", "Zr": "8 F (4 at 2.04 and 4 at 2.22 Å)", "F1": "2 Zr at 2.22 Å (116° apart) and 1 Am at 2.52 Å", "F2": "1 Zr at 2.04 Å and 2 Am at 2.51 and 2.90 Å"}, "shortest_distances_of_other_pairs_Å": {"Zr–Zr": 3.78, "Am–Am": 3.81}, "lowest_mixture_of_other_formulas": [{"formula": "ZrF4", "space_group": "P2_1/c", "share_of_atoms": 0.547, "formation_energy_eV_per_atom": -4.045, "structure_is_from": "the Materials Project"}, {"formula": "Am2F5", "space_group": "Ibam", "share_of_atoms": 0.438, "formation_energy_eV_per_atom": -4.01, "structure_is_by_analogy": true}, {"formula": "Zr", "share_of_atoms": 0.016}], "energy_above_that_mixture_meV_per_atom": -20}, "structure": {"cell": {"a": 7.557, "b": 11.092, "c": 5.362}, "sites": [["Am", "4g", 0, 0.25, 0.4513], ["Zr", "4a", 0.25, 0, 0], ["F", "8m", 0, 0.0735, 0.1564], ["F", "16o", 0.1895, 0.1281, 0.7413]], "relaxed_in": "r²SCAN", "before_relaxation": {"source": "a guess, made by putting other elements into another crystal's structure, with its cell estimated from like compounds, by learned potentials and a fit to DFT's volumes", "space_group": "Cmme", "cell": {"a": 7.593, "b": 11.02, "c": 5.363}, "sites": [["Am", "4g", 0, 0.25, 0.4547], ["Zr", "4a", 0.25, 0, 0], ["F", "8m", 0, 0.0773, 0.1532], ["F", "16o", 0.1882, 0.1281, 0.7365]]}}, "notes_on_the_results": {"notes": ["Through its 10 F, Am shares faces with 2 Am, edges with 4 Zr, and corners with 4 Zr. Through its 8 F, Zr shares edges with 4 Am and 2 Zr, and corners with 4 Am.", "The formation energy is relative to distorted double hcp Am (antiferromagnetic in r²SCAN, unlike the real metal), ω-Zr (lower in r²SCAN than its usual form) and F₂ molecules.", "Another structure of this formula, one built by analogy with a form of BaZrF₆, in space group P2_1/c, lies 18 meV per atom above the crystal.", "The relaxed crystal is itself among the listed phases, one built by analogy with a form of EuZrF₆.", "The magnetic order is undecided, since the lowest states are too close to rank with confidence.", "The band gap is direct, at the zone-boundary point k = (0, 1, 0). Both edges of the gap belong to the majority spin. The valence bands are as high at a point near k = (0.01, 0, 0.31), to within 0.01 eV. r²SCAN puts the filled 5f levels of americium too high and the empty ones too low, so the real gap may be much wider than r²SCAN's, as it was by 1.5 to 2 eV in our tests of three dioxides. Here k is in the reciprocal axes of the conventional cell."]}, "run_times": {"relaxation_and_ground_state": ["r²SCAN single point, 5 runs (16 atoms, spin-polarised): from 15 s (72 k-points, light settings) to 25 s (75 k-points, light settings) on 4 vCPUs (AMD EPYC), summing to 92 s.", "r²SCAN single point, 13 runs (spin-polarised): from 8 s (32 atoms, 32 k-points, light settings) to 42 s (64 atoms, 16 k-points, light settings) on 16 vCPUs, summing to 4.0 min.", "r²SCAN relaxation (16 atoms, 90 k-points, spin-polarised, 8 steps): 51 s on 16 vCPUs (AMD EPYC).", "r²SCAN single point with band energies, 2 runs (16 atoms, 192 k-points, spin-polarised): 20 s (bands at 39 k-points) and 45 s (bands at 119 k-points) on 16 vCPUs.", "r²SCAN single point with band energies (16 atoms, 75 k-points, bands at 14 k-points, spin-polarised): 34 s on 4 vCPUs (AMD EPYC).", "r²SCAN+SOC single point with band energies, 2 runs (16 atoms, 75 k-points): 3.7 min (bands at 14 k-points) and 9.1 min (with a search for the band edges over many further k-points) on 16 vCPUs (Intel Xeon).", "Together these used 5.1 vCPU-hours."]}}